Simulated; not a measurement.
{"what": "The passage of one Mn atom through monolayer 1T-TiS₂ with no defect.", "series": ["Metals through monolayer 1T-TiS₂ with no defect (the metal changes)", "Mn through openings in monolayer 1T-TiS₂ (the opening changes)", "Mn through sheets with no defect (the sheet changes)"], "method": "Plane-wave PAW DFT in our DFT code, with a smooth cutoff about 480 eV, Gaussian smearing of 0.05 eV, a dipole correction and a search for lower electronic states at each minimum and top. Structures, and every value that names no other method, are from r²SCAN+rVV10 on a shifted 2×2 k-mesh, at its own lattice constant. The values of HSE06+rVV10, rev-vdW-DF2, RPBE are single points at those structures, and not their own minima or saddles. HSE06's rVV10 has our DFT code's own fitted damping. RPBE has no dispersion. VASP 6.6.1 repeated r²SCAN+rVV10's single points with its own PAW datasets, at 600 eV. Each value under energies includes the change that r²SCAN+rVV10 gave on a shifted 4×4 k-mesh. The periodic cell is neutral, with one guest, and the sheet free-standing, with no substrate, metal film or field. Energies are static, with no zero-point or thermal terms, and with collinear spin and no spin–orbit coupling.", "search": "The learned potential PET-MAD-S 1.6 proposed the structures: it dropped the atom on up to ten spots of each face (or of one, where they're alike) and put it at 16 random places in the sheet, all within 2.3 Å of the cell's middle, and relaxed 7 ways through, of which 3 had their minima relaxed in DFT. The minima and tops given here were then relaxed in r²SCAN+rVV10, with every atom free and the cell fixed, the tops by a climbing elastic band. The atom was also dropped on any of the usual sites that those lacked in r²SCAN+rVV10 itself. The path is the lowest over all those hops, which may be joined through copies by symmetry. Hops that looked far lower than the highest weren't climbed. No path was tried on which the atom stays behind in place of one of the sheet's, so a lower route may exist. Bands were split at their relaxed dips, which then count as stops. The landings and the path were chosen on the coarser k-mesh. In choosing the deepest minimum, one more within 0.15 eV of the lowest was also compared on the finer one.", "lab_check": "The barriers are unchecked, as we found no measured one for a metal's passage through a known opening. Against related measurements, mostly on supported sheets or bulk crystals, r²SCAN+rVV10 missed two of our marks. Taking a top under the free atom's energy plus 0.3 eV as passable, it gave 4 of 5 reported outcomes (3 of them inferred with DFT's help), but not the only one that was blocked, Au at bilayer silica. For K on graphene it gave a binding 46% (0.46 eV) stronger, and a height just over 7% lower, than those on graphite, against marks of 25% and 7%. It met our marks on 6 bond lengths in graphene's holes (1.2% off on average; 4 are EXAFS fits of N-doped carbon powders) and on adatoms' sites and magnetism (5 of 6 right, but not Co's site).", "known_errors": "The search can miss a lower path or minimum. A second one, with other random starts and twice the effort, moved 5 of 58 random cases' barriers by over 0.1 eV: one down by 0.4 eV (53%), and four up by 8 to 14%. Another learned potential led DFT to a barrier over 0.1 eV lower in 2 of 27 (by 4 to 5%), and to such a deeper minimum in 1 of 28 (by 7% of its binding). Cells about twice as large moved 10 barriers by 0.05 eV on average (1.5% of their mean, but 45% of the smallest), and their binding energies by up to 7%, though the cases that depend most on the k-mesh weren't among them. In 4 cases VASP, on the same structures, differed by up to 0.02 eV in the barrier (at most 8%) and up to 0.13 eV in the binding energy (29% of that one).", "definitions": "A minimum counts if the guest has pulled none of the sheet's atoms from its place, or else only where no other was found. A landing is the lowest such one that an atom dropped from that side relaxed into, which can lie within the sheet, or at which the proposed paths stopped at over 1.9 Å from the middle on that side, if the way from there has the same top. A barrier is the path's top over that landing, so it leaves out the energy to get away again afterwards. The binding energy is the free atom's and the empty sheet's, less that of the deepest minimum that counts, which needn't lie on the path. A height is over the sheet's middle plane, as that lies about the atom. The solid metal is Mn started in its antiferromagnetic γ form, which in r²SCAN+rVV10 slides to bcc.", "empty_sheet": {"cell": "Ti16S32", "unstrained_lattice_constant_A": 3.411, "faces_are_alike": true, "widest_straight_channel_radius_to_the_nuclei_A": 1.14, "cell_moment_muB": {"r²SCAN+rVV10": 0.0, "HSE06+rVV10": 0.0, "rev-vdW-DF2": 0.0, "RPBE": 0.0, "r²SCAN+rVV10 in VASP": 0.0}, "work_function_of_the_upper_face_eV": 5.98}, "free_atom_moment_muB": {"r²SCAN+rVV10": 5.0, "HSE06+rVV10": 5.0, "rev-vdW-DF2": 5.0, "RPBE": 5.0, "r²SCAN+rVV10 in VASP": 5.0}, "energies": {"barrier_from_above_eV": {"r²SCAN+rVV10": 2.37, "HSE06+rVV10": 2.35, "rev-vdW-DF2": 1.98, "RPBE": 2.02}, "binding_energy_eV": {"r²SCAN+rVV10": 3.55, "HSE06+rVV10": 2.92, "rev-vdW-DF2": 3.48, "RPBE": 3.02}, "top_over_the_free_atom_eV": {"r²SCAN+rVV10": -1.19, "HSE06+rVV10": -0.58, "rev-vdW-DF2": -1.5, "RPBE": -1.0, "r²SCAN+rVV10 in VASP": -1.18}, "deepest_minimum_over_the_solid_metal_eV": {"r²SCAN+rVV10": -0.1}, "top_over_the_solid_metal_eV": {"r²SCAN+rVV10": 2.27}}, "agreement": {"barrier_from_above": "The 4 functionals span 0.39 eV (16% of r²SCAN+rVV10's value), and agree on the sign.", "binding_energy": "The 4 functionals span 0.63 eV (18% of r²SCAN+rVV10's value), and agree on the sign.", "top_over_the_free_atom": "The 4 functionals span 0.92 eV (77% of r²SCAN+rVV10's value), and agree on the sign."}, "rates": {"about": "log₁₀ of the passages a second of an atom at the upper landing, by Arrhenius's law with an assumed, and not calculated, attempt frequency of 10¹³ per second. It leaves out getting away on the far side, and the atom's leaving by easier ways.", "at_100_C": {"r²SCAN+rVV10": -19.0, "HSE06+rVV10": -18.7, "rev-vdW-DF2": -13.7, "RPBE": -14.3, "spread_in_decades": 5.3}, "at_400_C": {"r²SCAN+rVV10": -4.7, "HSE06+rVV10": -4.6, "rev-vdW-DF2": -1.8, "RPBE": -2.1, "spread_in_decades": 2.9}}, "landing_from_above": {"height_A": 2.4, "nearest_neighbours_A": {"S": [2.26, 2.26, 2.27], "Ti": [3.14]}, "guest_hirshfeld_moment_muB": 4.26, "guest_bader_charge_e": 1.17, "largest_move_of_a_sheet_atom_A": 0.13, "cell_moment_muB": {"r²SCAN+rVV10": 3.6, "HSE06+rVV10": 4.0, "rev-vdW-DF2": 3.72, "RPBE": 3.66}, "about_the_moments": "On so coarse a k-mesh a hybrid can give a sheet with little or no gap a false moment.", "work_function_of_the_upper_face_eV": 5.11}, "top_of_the_path": {"height_A": -0.0, "nearest_neighbours_A": {"S": [2.28, 2.28], "Ti": [2.45, 2.45, 2.97, 2.97]}, "guest_hirshfeld_moment_muB": 3.43, "guest_bader_charge_e": 0.87, "sheet_bonds_opened": ["S–Ti from 2.45 to 3.99 Å", "S–Ti from 2.45 to 3.99 Å"], "largest_move_of_a_sheet_atom_A": 0.96, "cell_moment_muB": {"r²SCAN+rVV10": 3.0, "HSE06+rVV10": 3.0, "rev-vdW-DF2": 3.0, "RPBE": 3.0, "r²SCAN+rVV10 in VASP": 3.0}, "work_function_of_the_upper_face_eV": 5.79, "energy_of_bending_the_sheet_alone_eV": 3.13}, "path": {"about": "From above to below, in r²SCAN+rVV10, without the finer mesh. Energies count from the landing from above, and the images' include the smearing's entropy.", "steps": [{"minimum_eV": 0.0, "height_A": 2.4, "nearest_neighbours_A": {"S": [2.26, 2.26, 2.27], "Ti": [3.14]}}, {"hop": "climbed", "top_eV": 2.35, "images_height_A": [2.4, 1.69, 1.13, 0.72, -0.0, -0.78, -1.17, -1.78, -2.4], "images_eV": [0.0, 0.51, 1.02, 1.88, 2.36, 1.8, 0.93, 0.46, 0.0], "images_cell_moment_muB": [3.6, 3.1, 3.0, 3.0, 3.0, 3.0, 3.0, 3.0, 3.6]}, {"minimum_eV": 0.0, "height_A": -2.4, "nearest_neighbours_A": {"S": [2.26, 2.26, 2.27], "Ti": [3.14]}}], "higher_paths_tops_eV": [2.6, 2.67]}, "structures": {"about": "Cartesian positions in Å, from r²SCAN+rVV10, of the guest and of 24 of the sheet's atoms about its way.", "cell": [[13.645, 0.0, 0.0], [-6.822, 11.817, 0.0], [0.0, 0.0, 17.0]], "empty": ["Ti -0.84 1.50 0.00", "S 0.86 0.50 1.41", "S -0.86 -0.50 -1.41", "S -0.86 3.44 1.41", "S -2.55 2.47 -1.41", "Ti 0.84 -1.50 0.00", "S 2.55 -2.47 1.41", "S 0.86 -3.44 -1.41", "Ti 2.54 1.45 0.00", "S 4.26 0.49 1.41", "S 2.56 -0.49 -1.41", "Ti 0.87 4.46 0.00", "S 2.56 3.45 1.41", "S 0.85 2.45 -1.41", "Ti 4.28 -1.45 0.00", "S 4.27 2.47 -1.41", "S -4.27 -2.47 1.41", "Ti -4.28 1.45 0.00", "S -2.56 0.49 1.41", "S -4.26 -0.49 -1.41", "Ti -0.87 -4.46 0.00", "Ti -2.54 -1.45 0.00", "S -0.85 -2.45 1.41", "S -2.56 -3.45 -1.41"], "landing_from_above": ["Mn -0.85 -0.47 2.43", "Ti -0.85 1.52 0.00", "S 0.94 0.53 1.47", "S -0.85 -0.48 -1.35", "S -0.85 3.47 1.42", "S -2.56 2.47 -1.41", "Ti 0.91 -1.52 -0.06", "S 2.56 -2.46 1.41", "S 0.85 -3.46 -1.40", "Ti 2.61 1.53 -0.02", "S 4.27 0.49 1.41", "S 2.56 -0.48 -1.41", "Ti 0.85 4.43 -0.02", "S 2.56 3.46 1.42", "S 0.86 2.47 -1.41", "Ti 4.28 -1.46 0.00", "S 4.27 2.48 -1.42", "S -4.27 -2.46 1.40", "Ti -4.32 1.53 -0.02", "S -2.64 0.52 1.47", "S -4.26 -0.48 -1.40", "Ti -0.85 -4.54 -0.01", "Ti -2.63 -1.52 -0.07", "S -0.85 -2.53 1.46", "S -2.55 -3.46 -1.40"], "top_of_the_path": ["Mn 0.00 0.00 0.00", "Ti -1.05 2.09 0.73", "S 0.81 0.85 1.96", "S -0.81 -0.85 -1.96", "S -0.90 3.98 1.89", "S -2.43 2.54 -1.14", "Ti 1.05 -2.09 -0.73", "S 2.43 -2.54 1.14", "S 0.90 -3.97 -1.89", "Ti 2.46 1.58 0.50", "S 4.30 0.40 1.53", "S 2.47 -0.30 -1.27", "Ti 0.87 4.63 0.21", "S 2.61 3.64 1.66", "S 0.67 2.41 -0.92", "Ti 4.22 -1.44 0.00", "S 4.15 2.43 -1.20", "S -4.15 -2.43 1.20", "Ti -4.22 1.44 0.00", "S -2.47 0.30 1.27", "S -4.30 -0.40 -1.53", "Ti -0.87 -4.63 -0.21", "Ti -2.46 -1.58 -0.50", "S -0.68 -2.41 0.92", "S -2.61 -3.64 -1.66"]}, "run_times": ["relaxation with r²SCAN+rVV10 in our DFT code (3 atoms): 6 s on 8 vCPUs (AMD EPYC).", "starting structures, relaxed by the learned potential PET-MAD-S 1.6 (48 atoms): 31 s on 4 vCPUs (AMD EPYC).", "r²SCAN+rVV10 relaxations in our DFT code, with searches for lower electronic states, 13 runs (48 to 49 atoms): 81 to 523 s each on 16 vCPUs (AMD EPYC).", "a search for resting places and paths, by the learned potential PET-MAD-S 1.6 (49 atoms): 462 s on 8 vCPUs (AMD EPYC).", "r²SCAN+rVV10 climbing elastic band in our DFT code, with a search for lower electronic states at its top, 9 runs (49 atoms): 549 to 1,480 s each on 16 vCPUs (AMD EPYC).", "single points in our DFT code, with searches for lower electronic states, by r²SCAN+rVV10, rev-vdW-DF2, RPBE, 5 runs (1 to 49 atoms): 38 to 791 s each on 16 vCPUs (AMD EPYC, AMD EPYC 9755).", "HSE06+rVV10 single point in our DFT code, started from r²SCAN+rVV10's, with searches for lower electronic states, 4 runs (1 to 49 atoms): 14 to 58 s each on one H200.", "single points in our DFT code, with searches for lower electronic states, by r²SCAN+rVV10 (48 atoms): 130 s on 16 vCPUs (AMD EPYC).", "r²SCAN+rVV10 relaxation of the solid metal in our DFT code (2 atoms): 13 s on 8 vCPUs (AMD EPYC)."]}